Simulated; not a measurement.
{"formula": "Sr3Ce2ThP6", "space_group": "C2/m", "property": "band gap", "method": {"name": "HSE06, without phonons or spin–orbit coupling, but for the values that name the coupling", "program": "dft", "known_error": "In our three tests on gaps that end in an empty f level, HSE06 without spin–orbit coupling lay 0 to 1.1 eV above the measured optical gap."}, "notes": ["The change that spin–orbit coupling makes to the gap is from HSE06 made self-consistent with it.", "Coordinates of k are in the reciprocal axes of the conventional cell.", "The remaining notes are on the crystal's structure and ground state.", "r²SCAN leaves the 4f electron of trivalent Ce at the Fermi level, which can make an insulator a metal. A partly filled 4f shell has several states in r²SCAN, and a calculation can end in one that is up to 0.1 eV per atom above the lowest."], "caution": "The crystal's structure or ground state is in some doubt; see the notes after the results.", "structure": {"cell": {"a": 7.312, "b": 12.665, "c": 7.364, "beta": 109.33}, "sites": [["Sr", "2a", 0, 0, 0], ["Sr", "4g", 0, 0.3336, 0], ["Ce", "4h", 0, 0.1667, 0.5], ["Th", "2d", 0, 0.5, 0.5], ["P", "4i", 0.2365, 0, 0.7211], ["P", "8j", 0.2422, 0.3314, 0.7208]], "relaxed_in": "r²SCAN+rVV10", "starting_structure": "a calculated one from the Alexandria database"}, "values": {"band_gap_eV": 1.09, "gap_type": "indirect", "valence_top_at": "Γ", "conduction_bottom_at": "zone-boundary point k = (0.5, 0.5, −0.5)", "least_direct_gap_eV": 1.36, "least_direct_gap_at": "zone-boundary point k = (0.5, 0.5, −0.5)", "band_gap_with_spin_orbit_eV": 1.08, "least_direct_gap_with_spin_orbit_eV": 1.26}, "ground_state": {"method": "r²SCAN+rVV10", "program": "dft", "energy_above_hull_meV_per_atom": 1, "band_gap_eV": 0.83, "band_gap_with_spin_orbit_eV": 0.77, "magnetic_order": "none"}, "notes_on_the_results": {"notes": ["The remaining notes are on the crystal's structure and ground state.", "Its Ce comes out tetravalent, with no moment, which is doubtful in a compound without N, O, F or Cl: in our tests Ce was trivalent in all 30 such compounds that had a gap and a measured structure, though most of their formulas ask for that. So the real crystal, if it exists, may have moments on Ce, and then a narrower gap or none, whatever the method's usual error."]}, "run_times": {"this_property": ["HSE06 single point with band energies, 2 runs (12 atoms): 78 s (18 k-points, bands at 2 k-points) and 9.0 min (60 k-points, bands at 7 k-points) on 16 vCPUs (Intel Xeon).", "HSE06+SOC single point with band energies (12 atoms, 18 k-points, bands at 2 k-points): 17 min on 16 vCPUs (Intel Xeon).", "Together these used 7.4 vCPU-hours."]}}